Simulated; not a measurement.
{"formula": "La2SiBr2", "space_group": "P-3m1", "property": "band gap", "method": {"name": "HSE06, without phonons or spin–orbit coupling, but for the values that name the coupling", "program": "dft", "known_error": "In our tests on 27 semiconductors to which it gave under 1 eV, HSE06 missed the measured gap by 0.2 eV on average."}, "structure": {"cell": {"a": 4.404, "c": 9.881}, "sites": [["La", "2d", "1/3", "2/3", 0.1724], ["Si", "1a", 0, 0, 0], ["Br", "2d", "1/3", "2/3", 0.6494]], "relaxed_in": "r²SCAN+rVV10", "starting_structure": "a calculated one, made by putting other elements into a structure from the Materials Project or the Crystallography Open Database and relaxing it with the learned potential PET-OMat"}, "values": {"band_gap_eV": 0.6, "gap_type": "indirect", "valence_top_at": "Γ", "conduction_bottom_at": "M", "least_direct_gap_eV": 0.73, "least_direct_gap_at": "M", "band_gap_with_spin_orbit_eV": 0.58}, "ground_state": {"method": "r²SCAN+rVV10", "program": "dft", "energy_above_hull_meV_per_atom": 21, "band_gap_eV": 0.46, "magnetic_order": "none"}, "notes_on_the_results": {"notes": ["The gap with spin–orbit coupling is HSE06's, less the 0.02 eV that the coupling takes from the gap in r²SCAN on this structure."]}, "run_times": {"this_property": ["HSE06 single point with band energies (5 atoms, 108 k-points, bands at 5 k-points): 15 s on 16 vCPUs (AMD EPYC).", "r²SCAN single point, 2 runs (5 atoms): 3 s (243 k-points) and 5 s (75 k-points) on 4 vCPUs.", "r²SCAN single point with band energies, 2 runs (5 atoms, 196 k-points): 10 s (bands at 113 k-points) and 12 s (bands at 21 k-points) on 4 vCPUs (Intel Xeon).", "r²SCAN+SOC single point with band energies (5 atoms, 108 k-points, with a search for the band edges over many further k-points): 6 s on 16 vCPUs (Intel Xeon).", "Together these used 7.6 vCPU-minutes.", "Of these, the runs added for a study of the band edges with spin–orbit coupling (methods run: r²SCAN, r²SCAN+SOC) used 3.6 vCPU-minutes.", "A calculation may also rest on runs that weren't added for it."]}}